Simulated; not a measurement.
{"film": "amorphous InGaZnO₄ of low density (5.24 g/cm³)", "defect": "an added O₂ molecule", "series": "O₂ molecules in amorphous InGaZnO₄ of low density (5.24 g/cm³), from site to site", "method": "Plane-wave PAW DFT in our DFT code, at the one k-point (¼, ¼, ¼) and at the film's own fixed lattice. r²SCAN found the structures, with the middle of a smooth cutoff at 330 eV in the searches and then at 540 eV. HSE06, DD-PBE0 and HISS are single points at those structures, at 510 eV. DD-PBE0 has 1/ε∞ = 0.307 of exact exchange, by the film's calculated ε∞, and HISS is a double range-separated hybrid. An even number of electrons was relaxed without spin, and then tested for a lower magnetic state in r²SCAN, but not in the hybrids. \"HSE06, relaxed\" is no single point, but has each structure converged again in HSE06. At each charge DFT relaxed starting structures about the site. Where a first round of those gave a form of the wanted sort, with an even number of electrons, a learned potential proposed more. The lowest form of that sort was taken, which needn't be the lowest in the cell. Where hops were searched, it then settled, step by step, into any lower minimum that it reaches with its charge kept, either over less than 0.2 eV or, if that minimum is no hop away, by a way no higher than its lowest hop. The film wasn't annealed about it. The two added O stay bonded: as a molecule at 0, a superoxide at −1 and a peroxide at −2. Unlike other even forms, the molecule was relaxed with spin, as a triplet, and has to keep at least 1.4 of its spin of 2 on its own atoms. Two separate added O may lie lower, and so may the charge −4, as two oxide ions. The first starts lay within about 3.5 Å of the chosen O, and were followed wherever they relaxed to. No dispersion correction was added, which would lower a molecule's energy in the film. Its turning and rattling are treated as harmonic vibrations, which is crude in a wide void. A formation energy has the Fermi level at the same method's conduction edge, counts O from ½O₂ at rest, and has Kumagai and Oba's correction for a charge's images. A level (q/q′) is the Fermi level at which those charges' lowest forms tie. Unless they say otherwise, levels are counted from the same method's conduction edge in the perfect cell, with its atoms at rest, so a positive one is in the band. The valence edge is that cell's highest filled level, and a level under it means that the holes would rather be in the band. Two charges' forms may lie at different places, and what is calculated from both then includes the energy of that move. The edges are from a 2×2×2 mesh through Γ. Electrons that spread over more than a quarter of the atoms are the band's, and give no value. Atoms' charges and spins, lengths and harmonic wavenumbers are r²SCAN's, the last with all but the defect's own atoms held. A free energy adds the ideal gases, those atoms' modes and an O₂'s spin states, less the chosen O's three modes for each O of the film that those atoms include or replace, and no other change in the film's vibrations or edges. To see whether the glass itself had relaxed, each of r²SCAN's forms was undone and relaxed, which can miss a gain. A form one hop away wasn't, and may include one. It's the end of a hop that was recorded, and others may end lower. In, Ga and Zn count as bonded to O, F or N within 2.65, 2.35 and 2.5 Å, and to Cl within 0.35 more. Two anions are bonded within 2.1 Å, or 2.3 with Cl. A metal's count of O leaves out an added O₂. Its bond to O is broken or made if it passes that length by 0.15 Å on both sides. Coordinates are in Å from the middle of the defect's anions, or from the O that has most of a lone hole, as are a form's distances to the chosen site and to other forms. The film's change leaves out any atom that is added or taken out, with its bonds.", "film's_making": "The film is modelled by 8 cubic, periodic and stoichiometric cells of 168 atoms, with no surface and no hydrogen of their own. A learned potential cooled each from a melt, at 10 K/ps from 1,900 to 700 K, in a swollen box that it then released, which left it less dense, with wider voids. r²SCAN relaxed the cells to zero pressure, though a cube keeps a shear stress of about 1 GPa, and aged them: it put a vacancy (neutral, and +2) or a proton at each O, or a hydride beside each metal atom, relaxed, undid that and relaxed again, and kept any form that was over 0.04 eV lower with no O–O or metal–metal bond. A wider search can still find lower ones. A sputtered or ALD film isn't made so, and its structure may differ.", "known_errors": "At 30 sites of ten such defects in three compositions, r²SCAN's search was repeated with up to twice the starts and other random shakes. Of their 55 forms, 51 kept their energy within 0.05 eV. The other four differed by 0.3 to 0.5 eV (20 to 35% of r²SCAN's mean gap), two each way, so a search can miss a lower form. In cells four times as large, relaxed again in r²SCAN at the lower cutoff and with no new search, 55 formation energies moved by 0.13 eV, and 39 levels by 0.12 (root mean squares; both about 9% of that gap). Those of charged added O, of two holes and of two trapped electrons moved by up to 0.5. At the same structures, 16 r²SCAN levels differed in VASP by 0.04 eV, and 47 formation energies by 0.08 (root mean squares; 3 and 6% of that gap). From each method's conduction edge, 27 two-electron levels of added O, and of N, F or Cl in an O's place, lay on average 0.60 eV higher in r²SCAN than in the RPA with G₀W₀'s edge, and 0.42 higher in HSE06 (20 and 14% of G₀W₀'s gap). DD-PBE0's and HISS's differed from the RPA's by 2 and 4% of it (root mean squares).", "lab_check": "No energy or level of this defect in an amorphous film was compared with a measurement, so those and their trends with composition are unchecked. We found no sound measured energy of a peroxide of In, Ga or Zn. In crystals, the enthalpies of making Li₂O₂, SrO₂ and BaO₂ from their metals' oxides and O₂ were compared with measured ones, at 298 K and with r²SCAN's harmonic modes. HSE06's were too high by 0.29 eV for each added O (a root mean square; 49% of their size), which misses our bar of 0.2 eV, DD-PBE0's by 49%, HISS's by 41% and r²SCAN's by 27%. HSE06's changes between metals were off by 17% of the measured changes, within our bar of 50%. HSE06's gap of amorphous InGaZnO₄ is 21% under measured ones, and DD-PBE0's and HISS's are 8 to 9% over.", "cell": {"atoms": "In24 Ga24 Zn24 O96", "side_Å": 13.34, "film's_density_g/cm³": 5.24}, "site": "cell 8, site 122, an O that was chosen beside its cell's widest void", "cell's_gap_eV": {"r²SCAN": 1.46, "HSE06": 2.59, "DD-PBE0": 3.84, "HISS": 3.47, "HSE06, relaxed": 2.65}, "calculated_static_permittivity_in_the_correction": 10.0, "charges": [{"charge": "0", "starting_structures": "28", "it_is": "a triplet O₂ molecule", "bonds": ["O–O at 1.205 Å"], "its_anions": [{"atom": "O", "its_metals_(and_how_many_O_each_has)": "none", "Bader_charge_e": -0.03, "spin": 0.95}, {"atom": "O", "its_metals_(and_how_many_O_each_has)": "none", "Bader_charge_e": -0.03, "spin": 0.97}], "from_the_chosen_site_Å": 2.86, "film's_change": {"furthest_move": "O by 0.08 Å"}, "its_own_atoms'_wavenumbers_cm⁻¹": [1604, 143, 123, 113, 100, 87], "formation_energy_eV": {"r²SCAN": 0.0, "HSE06": 0.31, "DD-PBE0": 0.29, "HISS": 0.25, "HSE06, relaxed": 0.31}, "to_add_for_a_free_energy_eV": {"against": "0.2 bar of O₂", "100 °C": 0.59, "250 °C": 0.8}}, {"charge": "−1", "starting_structures": "14, of which 2 shared their charge with a band, or had another spin on the molecule", "it_is": "a superoxide ion", "bonds": ["O–O at 1.327 Å"], "its_anions": [{"atom": "O", "its_metals_(and_how_many_O_each_has)": "Ga at 2.19 Å (4 O)", "Bader_charge_e": -0.45, "spin": 0.42}, {"atom": "O", "its_metals_(and_how_many_O_each_has)": "In at 2.53 Å (5 O)", "Bader_charge_e": -0.4, "spin": 0.49}], "from_the_chosen_site_Å": 4.54, "film's_change": {"furthest_move": "Ga by 0.27 Å"}, "atoms_within_3.5_Å_xyz": "O 0.48 0.40 -0.22; O -0.48 -0.40 0.22; Ga -0.25 2.40 0.32; O -1.58 1.97 -0.91; Zn 0.50 0.40 2.75; O -1.19 -1.17 -2.32; O -0.66 1.89 2.05; In -2.32 0.54 1.67; O -0.94 -0.94 2.63; O 2.36 0.69 1.69; Zn -0.33 -2.53 1.62; In -1.29 0.86 -2.62; Ga 2.83 -1.07 1.23; O 0.93 0.77 -3.05; O 1.58 -2.13 1.96; O 1.30 3.04 -0.36; In -2.56 -1.98 -0.97; O -3.35 -0.47 0.17; In 2.57 -0.44 -2.26", "its_own_atoms'_wavenumbers_cm⁻¹": [1169, 327, 258, 228, 217, 146], "highest_filled_Kohn–Sham_level,_where_it's_over_the_valence_edge_and_lies_at_the_defect,_from_the_conduction_edge_eV": {"r²SCAN": -0.67, "HSE06": -1.88, "DD-PBE0": -3.18, "HISS": -2.95, "HSE06, relaxed": -1.79}, "formation_energy_eV": {"r²SCAN": 0.09, "HSE06": 0.3, "DD-PBE0": -0.26, "HISS": -0.22, "HSE06, relaxed": 0.25}, "of_which_the_images'_correction_in_r²SCAN_eV": 0.12, "to_add_for_a_free_energy_eV": {"against": "0.2 bar of O₂", "100 °C": 0.69}}, {"charge": "−2", "starting_structures": "40", "it_is": "a peroxide ion", "bonds": ["O–O at 1.471 Å"], "its_anions": [{"atom": "O", "its_metals_(and_how_many_O_each_has)": "Ga at 1.93 Å (4 O), Zn at 2.10 Å (3 O)", "Bader_charge_e": -0.76}, {"atom": "O", "its_metals_(and_how_many_O_each_has)": "Zn at 2.02 Å (3 O), Ga at 2.06 Å (4 O)", "Bader_charge_e": -0.69}], "from_the_chosen_site_Å": 3.85, "film's_change": {"furthest_move": "O by 1.06 Å", "move_over_0.5_Å": "3 O", "bonds_broken": "1 In–O and 2 Zn–O", "bonds_made": "2 In–O and 1 Zn–O"}, "its_own_atoms'_wavenumbers_cm⁻¹": [888, 538, 413, 362, 327, 252], "highest_filled_Kohn–Sham_level,_where_it's_over_the_valence_edge_and_lies_at_the_defect,_from_the_conduction_edge_eV": {"r²SCAN": -0.68, "HSE06": -1.83, "DD-PBE0": -3.1, "HISS": -2.76, "HSE06, relaxed": -1.77}, "formation_energy_eV": {"r²SCAN": 0.05, "HSE06": 0.11, "DD-PBE0": -0.93, "HISS": -0.7, "HSE06, relaxed": 0.04}, "of_which_the_images'_correction_in_r²SCAN_eV": 0.47, "to_add_for_a_free_energy_eV": {"against": "0.2 bar of O₂", "100 °C": 0.78}}], "between_the_charges'_forms_in_r²SCAN_Å": {"0 and −1": 5.5, "0 and −2": 5.3, "−1 and −2": 1.2}, "levels_from_the_conduction_edge_eV": {"(0/−2)": {"r²SCAN": 0.02, "HSE06": -0.1, "DD-PBE0": -0.61, "HISS": -0.47, "HSE06, relaxed": -0.14}, "(0/−1)": {"r²SCAN": 0.08, "HSE06": -0.01, "DD-PBE0": -0.55, "HISS": -0.47, "HSE06, relaxed": -0.07}, "(−1/−2)": {"r²SCAN": -0.04, "HSE06": -0.18, "DD-PBE0": -0.67, "HISS": -0.48, "HSE06, relaxed": -0.21}}, "correlation_energy_U,_the_second_electron's_level_less_the_first's_eV": {"r²SCAN": -0.12, "HSE06": -0.17, "DD-PBE0": -0.12, "HISS": -0.01, "HSE06, relaxed": -0.14}, "stablest_of_these_charges_at_the_conduction_edge,_before_any_hop": {"r²SCAN": "0", "HSE06": "−2", "DD-PBE0": "−2", "HISS": "−2", "HSE06, relaxed": "−2"}, "those_methods_agree_on_it": false, "note_on_the_runs": "A run of rough relaxations has up to four, with the time of all and the steps of the longest.", "run_times": ["rough r²SCAN relaxations of a search, in our DFT code, 8 runs (168 to 170 atoms): 48 to 1,953 s each on 8 vCPUs (AMD EPYC, Intel Xeon).", "rough r²SCAN relaxations of a search, in our DFT code, 28 runs (168 to 170 atoms): 99 to 2,480 s each on 4 vCPUs (AMD EPYC, Intel Xeon).", "relaxations with a learned potential, and not DFT, 2 runs (170 atoms): 6 to 10 s each on one shared H100.", "r²SCAN relaxation and single point, in our DFT code (170 atoms): 229 s on 16 vCPUs (AMD EPYC).", "single points in HSE06, DD-PBE0, HISS, with the search for lower states, in our DFT code, 3 runs (170 atoms): 43 to 139 s each on one H100.", "HSE06 relaxation and single point, in our DFT code, 3 runs (170 atoms): 34 to 69 s each on one H100.", "r²SCAN force constants by finite differences, in our DFT code, 4 runs (168 to 170 atoms): 271 to 5,369 s each on 8 vCPUs (Intel Xeon).", "r²SCAN relaxation and single point, in our DFT code, 3 runs (168 to 170 atoms): 256 to 550 s each on 8 vCPUs (AMD EPYC, Intel Xeon).", "the molecule O₂ in each method, in our DFT code (2 atoms): 46 s on one H200.", "single points in HSE06, DD-PBE0, HISS, with the search for lower states, in our DFT code (168 atoms): 45 s on one H200.", "HSE06 relaxation and single point, in our DFT code (168 atoms): 22 s on one H200.", "single points in r²SCAN, HSE06, DD-PBE0, HISS, with the search for lower states, in our DFT code (168 atoms): 135 s on one H200.", "single points in HSE06, with the search for lower states, in our DFT code (168 atoms): 37 s on one H200."]}